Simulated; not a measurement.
{"formula": "SrBr2·H2O", "space_group": "Pnma", "property": "spin–orbit splittings at the band edges", "method": {"name": "r²SCAN with spin–orbit coupling", "program": "dft", "known_error": "In our tests on 11 semiconductors with no atom heavier than tellurium, r²SCAN's split-off energies were typically 5% under the measured ones (in Carrier and Wei, arXiv:cond-mat/0403409), while its gaps are usually too narrow, and its spin splittings have had only one test against measurement (Sakano et al., arXiv:1205.3005)."}, "notes": ["The bands, and so the gap, were made self-consistent with spin–orbit coupling, with no atom moved.", "The crystal has an inversion, which with time reversal keeps every level twofold, so no band's spins are split.", "The remaining notes are on the crystal's structure and ground state.", "The gap in r²SCAN is typically 20 to 30% too narrow, by our tests."], "structure": {"cell": {"a": 11.464, "b": 4.31, "c": 9.227}, "sites": [["Sr", "4c", 0.19, 0.25, 0.1141], ["O", "4c", 0.1745, 0.25, 0.6127], ["H", "4c", 0.1188, 0.25, 0.6922], ["H", "4c", 0.126, 0.25, 0.5264], ["Br", "4c", 0.3847, 0.25, 0.848], ["Br", "4c", 0.3985, 0.25, 0.3848]], "relaxed_in": "r²SCAN", "starting_structure": "a calculated one from the Materials Project"}, "values": {"r²SCAN_gap_without_the_coupling_eV": 5.03, "r²SCAN_gap_with_the_coupling_eV": 4.92, "valence_top_at": "Γ", "conduction_bottom_at": "Γ", "valence_spin_splitting_meV": 0, "valence_spin_splitting_coefficient_α_eV_Å": 0, "conduction_spin_splitting_meV": 0, "conduction_spin_splitting_coefficient_α_eV_Å": 0}, "ground_state": {"method": "r²SCAN", "program": "dft", "energy_above_hull_meV_per_atom": 0, "magnetic_order": "none"}, "notes_on_the_results": {"notes": ["Without the coupling, neither edge is a threefold level that lies clear of the other bands, so no split-off energy is given."]}, "run_times": {"this_property": ["r²SCAN+SOC single point with band energies (24 atoms, 24 k-points, with a search for the band edges over many further k-points): 17 s on 16 vCPUs (AMD EPYC)."]}}